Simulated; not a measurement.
{"material": "Ni₃Sn with Co on 7 of 18 Ni sites and Sb on 1 of 6 Sn sites", "family": "alloyed compounds of solder joints and wire bonds", "design": {"compound": "Ni3Sn", "pad_additive": "Co", "pad_percent": 40, "solder_additive": "Sb", "solder_percent": 10}, "method": "r²SCAN with PAW at 550 eV and 0.25 eV of Methfessel–Paxton smearing, on a k-mesh that stands for a block about 54 Å wide (80 Å for cells of up to eight atoms). The cell and atoms are relaxed within their starting symmetry, from a measured structure or a listed one that a learned potential may have relaxed. Additives sit where the learned potential PET-MAD, by relaxing candidates, finds them lowest. The elements and rivals were relaxed beforehand in the same way. Where a crystal has no moments and its bands overlap by under 0.4 eV, its gap is given too, in r²SCAN and HSE06, without spin–orbit coupling.", "check_against_measurements": {"summary": "For plain compounds the change of volume passed its check against diffraction, where differences between two missed by 1.6 percentage points (root mean square, 106 crystals), or 2.1 for those of Fe and Co (19). So did an additive's effect on it in alloys without Fe or Co, missing by 0.8 in 10 series. The heat was compared with calorimetry on 52 crystals, and on 11 additions, whose effects it missed by 3.7 kJ for each mole of atoms, against a bar of 2.5, and the energy above rivals is unchecked.", "properties": {"change of volume": {"bar": "missed, with an error in an additive's effect of 1.01 percentage points in alloys with Fe or Co, the only ones that missed, against a bar of 1 and 1.7 for predicting no change", "least_change_taken_as_resolved": "2.2 percentage points"}, "heat of reaction": {"bar": "missed, with an error in a change of 11 kJ for each mole of atoms, against a bar of 8 and 27 for predicting no change", "least_change_taken_as_resolved": "11.1 kJ/mol of atoms"}}}, "no_result": "The electrons did not reach self-consistency.", "run_times": ["search of arrangements with the learned potential PET-MAD (24 atoms): 79 s on 16 vCPUs (Intel Xeon).", "r²SCAN relaxation of the cell (24 atoms): 5,225 s on 16 vCPUs (AMD EPYC).", "a step, with no result: 2,213 s on 60 vCPUs (AMD EPYC)."]}